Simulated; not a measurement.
{"formula": "Cu2WSe4", "space_group": "I-42m", "property": "refractive index and optical absorption", "method": {"name": "r²SCAN+rVV10 by independent particles, moved to HSE06's gap, without excitons, local fields, phonons or spin–orbit coupling", "program": "dft", "known_error": "In our tests on 54 crystals with direct gaps over 1.2 eV, it missed the refractive index measured below the gap by 3% on average, while Abbe numbers were about a quarter too high, and absorption near the edge was often only half the measured."}, "notes": ["Local fields would lower the index and the absorption most for light polarised perpendicular to its layers. In our tests on four layered semiconductors, that index less the one within the layers was 0.2 to 0.6 too high, so a large birefringence may be half the real one, and a small one many times too small or of the wrong sign. If p, d or f levels of W form a band edge, spin–orbit coupling mixes them, which can brighten a weak or forbidden transition, though not one that parity forbids, and can shrink the spread between polarisations.", "The onsets share the error of HSE06's gap. In our tests on nine compounds of Cu with an early transition metal, HSE06 was usually too wide, by 0.3 eV on average, and in two such oxides of Ag it was within 0.25.", "Coordinates of k are in the reciprocal axes of the conventional cell.", "The remaining notes are on the crystal's structure and ground state.", "r²SCAN+rVV10 puts Cu's and Ag's filled d levels too high, so such a compound's gap is typically 0.6 to 1.1 eV too narrow, and can close."], "structure": {"cell": {"a": 5.517, "c": 10.797}, "sites": [["Cu", "4c", 0, 0.5, 0], ["W", "2a", 0, 0, 0], ["Se", "8i", 0.2433, 0.2433, 0.1305]], "relaxed_in": "r²SCAN+rVV10", "starting_structure": "a calculated one from the Materials Project"}, "values": {"refractive_index_at_long_wavelengths": 2.85, "electronic_permittivity": 8.1, "refractive_index_at_589_nm": 3.39, "refractive_index_at_589_nm_by_polarisation": {"across c": 3.5, "along c": 3.17}, "birefringence_at_long_wavelengths": 0.198, "birefringence_at_589_nm": 0.326, "abbe_number": null, "onset_of_direct_absorption_at_1_per_μm_eV": 2.2, "onset_above_band_gap_eV": 0.24, "onset_of_direct_absorption_at_10_per_μm_eV": 2.49, "direct_absorption_at_589_nm_per_μm": 0, "efficiency_of_an_ideal_solar_cell_0.5_μm_thick_by_direct_absorption_percent": 16.0}, "ground_state": {"method": "r²SCAN+rVV10", "program": "dft", "energy_above_hull_meV_per_atom": 6, "magnetic_order": "none"}, "notes_on_the_results": {"notes": ["Every transition is moved up by 0.58 eV, which makes the least direct gap 2.17 eV, as in HSE06. The band gap in HSE06 is 1.96 eV, and without phonons nothing is absorbed between the two.", "The transition across r²SCAN+rVV10's least direct gap, at the zone-boundary point k = (0.5, 0.5, 0), is weak: its Kane energy 2|p|²/m is 0.49 eV, as a mean over polarisations (0.74 across c and 0.00 along c). The first transition at that point whose mean Kane energy is 1 eV or more lies 1.21 eV higher.", "Some polarisation reaches 1 per μm at 2.19 eV, and at 2.44 eV all of them do, a spread of 0.25 eV. By axis, it is first reached at 2.19 eV across c and 2.44 eV along c.", "Up to 9 eV, the mean ε₂, smoothed, has peaks of 10 at 2.8 eV, 11 at 3.3 eV, 8.4 at 4.0 eV and 6.2 at 7.7 eV.", "The mean index rises by 0.7545 from 656 to 486 nm, for an Abbe number of 3.2, which doesn't count, since the crystal absorbs at or near those wavelengths.", "Sunlight (AM1.5G) offers 15.5 mA/cm² above the band gap of 1.96 eV, of which a film 500 nm thick on a mirror, with no reflection at its front, absorbs 10.5 by direct transitions. With only the radiative loss of a perfect absorber with that gap, a film's efficiency would be 16.0%."]}, "run_times": {"this_property": ["HSE06 single point with band energies (7 atoms, 5×5×5 k-mesh, bands at 6 k-points): 81 s on 16 vCPUs (Intel Xeon).", "r²SCAN+rVV10 single point with independent-particle optics, 2 runs (7 atoms, 5×5×5 k-mesh): 24 s (1 k-point for the optics, 18 empty bands) and 1.7 min (36 empty bands) on 4 vCPUs (AMD EPYC).", "Together these used 30 vCPU-minutes."]}}